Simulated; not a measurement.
{"formula": "LaMnS3", "space_group": "Pnma", "property": "dielectric response", "method": {"name": "PBEsol+U (U = 3.9 eV on Mn) perturbation theory, at 0 K", "program": "dft", "known_error": "In our tests of PBEsol on magnetic insulators, nearly all with a U, the electronic permittivity was typically 17% above the measured one (17 crystals, whose mean errors ran from 5 to 40%), and the static one typically 15% off, mostly too high, and at worst by about 43% (19, many measured at room temperature)."}, "notes": ["HSE06, or a U, can also open a gap in a crystal that is really a metal, and an insulator's response then doesn't apply to it.", "The remaining notes are on the crystal's structure and ground state.", "r²SCAN can give a metal moments that are too large, or that the real one lacks, and can choose the wrong order."], "caution": "Some of these results are doubtful; see the notes after them.", "structure": {"cell": {"a": 7.936, "b": 3.928, "c": 13.03}, "sites": [["La", "4c", 0.0804, 0.25, 0.1676], ["Mn", "4c", 0.3482, 0.25, 0.947], ["S", "4c", 0.2074, 0.25, 0.7897], ["S", "4c", 0.3387, 0.25, 0.5089], ["S", "4c", 0.4736, 0.25, 0.1077]], "relaxed_in": "r²SCAN", "starting_structure": "a calculated one from the Open Quantum Materials Database"}, "values": {"static_permittivity": null, "electronic_permittivity": null, "ionic_permittivity": null, "refractive_index": null, "principal_refractive_indices": null, "birefringence": null, "reflectance_below_the_gap": null, "electronic_polarisability_Å3_per_formula_unit": null, "static_permittivity_tensor": null, "electronic_permittivity_tensor": null, "born_charges_e": null, "infrared_active_frequencies_cm-1": null, "permittivity_that_each_adds": null, "other_optical_frequencies_cm-1": null, "highest_polar_longitudinal_frequency_cm-1": null}, "ground_state": {"method": "r²SCAN", "program": "dft", "energy_above_hull_meV_per_atom": 40, "magnetic_order": "antiferromagnetic"}, "notes_on_the_results": {"notes": ["No permittivity is given. In r²SCAN the gap is under 0.3 eV, so the crystal was relaxed again in PBEsol+U, with a U of 3.9 eV on Mn. These results are for that crystal, and the structure that is given is the one from which it began. The new cell is 2.3% smaller. In PBEsol+U the crystal has no gap, so it screens a steady field completely.", "The crystal has no gap in r²SCAN, and a separate run found one of 0.26 eV in HSE06.", "The remaining notes are on the crystal's structure and ground state.", "Against the structure on which the magnetic orders were first compared, the lowest one's relaxation shifts atoms by up to 0.05 Å.", "The ground state's bands, in r²SCAN, touch or overlap only slightly, and that functional can close a real gap."]}, "run_times": {"this_property": ["r²SCAN+U single point, 4 runs (20 atoms, spin-polarised): from 13 s (16 k-points, light settings) to 29 s (24 k-points) on 4 vCPUs (AMD EPYC), summing to 80 s.", "r²SCAN+U single point (20 atoms, 210 k-points, spin-polarised): 55 s on 16 vCPUs (Intel Xeon).", "r²SCAN+U search for the lowest filling of the orbitals, 2 runs (20 atoms, 6 k-points, spin-polarised, light settings): 14 to 30 s each on 4 vCPUs (AMD EPYC).", "r²SCAN+U relaxation (20 atoms, 120 k-points, spin-polarised, 6 steps): 92 s on 16 vCPUs (Intel Xeon).", "PBEsol+U single point, 4 runs (20 atoms, spin-polarised): from 12 s (16 k-points, light settings) to 17 s (24 k-points) on 4 vCPUs, summing to 59 s.", "PBEsol+U single point (20 atoms, 240 k-points, spin-polarised): 32 s on 16 vCPUs (AMD EPYC).", "PBEsol+U search for the lowest filling of the orbitals, 2 runs (20 atoms, 6 k-points, spin-polarised, light settings): 16 to 20 s each on 4 vCPUs.", "PBEsol+U relaxation (20 atoms, 120 k-points, spin-polarised, 5 steps): 51 s on 16 vCPUs (Intel Xeon).", "PBEsol+U single point with band energies, 3 runs (20 atoms, 240 k-points, spin-polarised): from 26 s (bands at 24 k-points) to 68 s (bands at 142 k-points) on 16 vCPUs, summing to 2.7 min.", "Together these used 2.0 vCPU-hours."]}}